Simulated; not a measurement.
{"formula": "C19H16N4S", "space_group": "P-1", "property": "refractive index and optical absorption", "method": {"name": "r²SCAN+rVV10 by independent particles, moved to HSE06's gap, without excitons, local fields, phonons or spin–orbit coupling", "program": "dft", "known_error": "In our tests on three crystals of molecules or rare-gas atoms the refractive index was 6 to 9% too high, partly because their relaxed cells are denser than the measured ones."}, "notes": ["Local fields, which are strong in a molecule or a molecular ion, would lower the index most along its bonds, and can halve the birefringence.", "The onsets rest on HSE06's gap, which is too narrow in such crystals, and leave out excitons, which lower a real edge and so take back much of that error, or reverse it. In our two tests, that gap lay 0.3 and 0.4 eV above the measured edge of absorption.", "Coordinates of k are in the reciprocal axes of the conventional cell."], "caution": "The crystal's structure or ground state is in some doubt; see the notes after the results.", "structure": {"cell": {"a": 8.809, "b": 8.992, "c": 10.876, "alpha": 105.61, "beta": 106.19, "gamma": 101.03}, "sites": [["C", "2i", 0.0243, 0.4545, 0.2782], ["C", "2i", 0.0135, 0.7126, 0.2392], ["C", "2i", 0.0591, 0.7582, 0.6526], ["C", "2i", 0.0658, 0.3917, 0.3854], ["C", "2i", 0.0901, 0.8732, 0.5915], ["C", "2i", 0.1057, 0.6111, 0.2776], ["C", "2i", 0.0935, 0.8683, 0.253], ["C", "2i", 0.1671, 0.7821, 0.7839], ["C", "2i", 0.1898, 0.6486, 0.958], ["C", "2i", 0.1904, 0.1757, 0.0991], ["C", "2i", 0.2243, 0.0097, 0.6642], ["C", "2i", 0.2785, 0.668, 0.3278], ["C", "2i", 0.2649, 0.9248, 0.3057], ["C", "2i", 0.3003, 0.9187, 0.8578], ["C", "2i", 0.3274, 0.0331, 0.796], ["C", "2i", 0.3529, 0.3013, 0.1617], ["C", "2i", 0.3571, 0.8239, 0.3422], ["C", "2i", 0.3788, 0.5046, 0.6942], ["C", "2i", 0.4187, 0.4085, 0.1083], ["H", "2i", 0.01, 0.8565, 0.4904], ["H", "2i", 0.0211, 0.9473, 0.2268], ["H", "2i", 0.1202, 0.327, 0.7929], ["H", "2i", 0.1165, 0.5467, 0.9717], ["H", "2i", 0.1185, 0.1887, 0.0052], ["H", "2i", 0.12, 0.1857, 0.1679], ["H", "2i", 0.2034, 0.0537, 0.0739], ["H", "2i", 0.1955, 0.7595, 0.0337], ["H", "2i", 0.2474, 0.1024, 0.6197], ["H", "2i", 0.3141, 0.6373, 0.9726], ["H", "2i", 0.3273, 0.0475, 0.3194], ["H", "2i", 0.3499, 0.5899, 0.3572], ["H", "2i", 0.3791, 0.935, 0.9594], ["H", "2i", 0.3607, 0.4094, 0.0066], ["H", "2i", 0.4291, 0.1427, 0.8502], ["H", "2i", 0.4906, 0.8675, 0.3828], ["N", "2i", 0.1144, 0.6517, 0.8225], ["N", "2i", 0.2011, 0.4736, 0.4966], ["N", "2i", 0.2329, 0.4126, 0.5915], ["N", "2i", 0.4322, 0.4816, 0.8108], ["S", "2i", 0.4874, 0.3356, 0.3227]], "relaxed_in": "r²SCAN+rVV10", "starting_structure": "a measured one from the Crystallography Open Database"}, "values": {"refractive_index_at_long_wavelengths": 2.05, "electronic_permittivity": 4.21, "refractive_index_at_589_nm": 2.54, "refractive_index_at_589_nm_by_polarisation": {"at 38° from a": 1.65, "at 31° from b": 2.24, "at 53° from c": 3.4}, "birefringence_at_long_wavelengths": 0.781, "birefringence_at_589_nm": 1.751, "abbe_number": null, "onset_of_direct_absorption_at_1_per_μm_eV": 2.3, "onset_above_band_gap_eV": 0.01, "onset_of_direct_absorption_at_10_per_μm_eV": 2.32, "direct_absorption_at_589_nm_per_μm": 0, "efficiency_of_an_ideal_solar_cell_0.5_μm_thick_by_direct_absorption_percent": 15.3}, "ground_state": {"method": "r²SCAN+rVV10", "program": "dft", "energy_above_hull_meV_per_atom": 228, "magnetic_order": "none"}, "notes_on_the_results": {"notes": ["Every transition is moved up by 0.57 eV, which makes the least direct gap 2.30 eV, as in HSE06. That is also its band gap.", "The transition across r²SCAN+rVV10's least direct gap, at the zone-boundary point k = (−0.5, 0.5, 0.5), is weak: its Kane energy 2|p|²/m is 0.93 eV, as a mean over polarisations. The first transition at that point whose mean Kane energy is 1 eV or more lies 1.68 eV higher. But absorption is strong just above that gap, so the transition across the least direct gap doesn't describe the edge.", "Some polarisation reaches 1 per μm at 2.30 eV, and each has done so by 3.30 eV. But they don't all reach it at once until 3.64 eV.", "Up to 9 eV, the mean ε₂, smoothed by 0.1 eV, has 7 peaks, of which the lowest in energy and the most prominent are 6.2 at 2.5 eV, 1.8 at 3.9 eV, 4.3 at 4.7 eV and 4.8 at 6.0 eV.", "The mean index rises by 0.3897 from 656 to 486 nm, for an Abbe number of 4.0, which doesn't count, since the crystal absorbs at or near those wavelengths.", "Sunlight (AM1.5G) offers 9.0 mA/cm² above the band gap of 2.30 eV, of which a film 500 nm thick on a mirror, with no reflection at its front, absorbs 8.4. With only the radiative loss of a perfect absorber with that gap, a film's efficiency would be 15.3%.", "The remaining notes are on the crystal's structure and ground state.", "Its volume ends 7% smaller than in the measured structure from which it began. The calculation leaves out thermal and zero-point expansion.", "In our tests on crystals of molecules, so narrow a gap in r²SCAN+rVV10 was typically 25 to 40% narrower than HSE06's, which may itself be too narrow."]}, "run_times": {"this_property": ["HSE06 single point with band energies (80 atoms, 12 k-points, bands at 5 k-points): 64 s on 32 vCPUs (Intel Xeon).", "r²SCAN+rVV10 single point with independent-particle optics (80 atoms, 36 k-points, 306 bands, k·p interpolation between the k-points): 99 s on 16 vCPUs (Intel Xeon).", "r²SCAN+rVV10 single point with independent-particle optics (80 atoms, 36 k-points, 1 k-point for the optics, 103 empty bands): 84 s on 16 vCPUs (Intel Xeon).", "Together these used 83 vCPU-minutes."]}}